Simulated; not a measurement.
{"formula": "Ag2Ga2Te3Se", "space_group": "C2", "property": "point defect", "of": {"defect": "Te vacancy", "site": ["Te", "2a", 0, 0.7118, 0]}, "method": {"name": "r²SCAN+rVV10 supercell at one k-point, searched from several starting structures in PBEsol, corrected for its size, and set against HSE06's band edges", "program": "VASP 6.6.1, with our DFT code for the band edges and the permittivity, and pydefect 0.10.1 for the correction", "known_error": "Seven anion vacancies' levels were 0.6 eV from measured ones on average; formation energies were 0.5 eV off for Schottky and Frenkel pairs, nearly all in halides, and a like calculation of neutral oxygen vacancies was 0.8 eV off."}, "notes": ["Charges from +2 to −2 were calculated, in a supercell of 48 atoms whose images lie 11.6 Å apart. There, at one mean-value k-point, away from Γ, VASP relaxed 14 defect structures with PBEsol, and then, with r²SCAN+rVV10, the best at each charge that the defect held. A relaxation stops, often at its first step in the second functional, once it is predicted to gain under 4 meV more in the first or 8 meV in the second, and that gain is counted. One that runs out of steps may have up to 50 meV left. The size correction (after Kumagai and Oba) uses a static permittivity of 11.6 to 12.0 by axis. Of two sites it is on the one that is lowest at a charge of +2, by 0.09 eV in PBEsol. Its other charges were started only there, and on another site its levels may differ.", "The remaining notes are on the crystal's structure and ground state.", "r²SCAN+rVV10 puts Cu's and Ag's filled d levels too high, so such a compound's gap is typically 0.6 to 1.1 eV too narrow, and can close.", "With spin–orbit coupling a gap in r²SCAN+rVV10 is usually too narrow, so it needn't be nearer the real one than the gap without."], "caution": "Some of these results are doubtful; see the notes after them.", "values": {"host_band_gap_eV": 1.26, "stable_charges": [2, 0, -2], "further_charges_may_be_stable": true, "transition_levels": [{"charges": "+2/0", "above_valence_band_eV": 0.27, "below_conduction_band_eV": 0.99}, {"charges": "0/-2", "above_valence_band_eV": 0.72, "below_conduction_band_eV": 0.54}], "formation_energy_with_fermi_level_at_valence_band_top_eV": {"+2": 1.7, "+1": 2.45, "0": 2.23, "-1": 2.97, "-2": 3.67}, "formation_energy_with_fermi_level_in_mid_gap_eV": 2.23, "growth_for_these_energies": {"favours_the_defect": "most", "chemical_potentials_from_elements_at_0_K_eV": {"Te": -0.24}, "in_equilibrium_with": ["the phases into which the crystal would decompose, in its place", "elemental Ag", "solid Ag₂Te from the Materials Project"]}, "opposite_growth": {"chemical_potentials_from_elements_at_0_K_eV": {"Te": 0.0}, "in_equilibrium_with": ["the phases into which the crystal would decompose, in its place", "elemental Te"], "adds_to_formation_energy_eV": 0.24}, "capture_of_a_carrier": {"charge_before": -2, "captures": "hole", "zero_phonon_line_eV": 0.7, "relaxation_energy_eV": 0.11, "mean_phonon_energy_meV": 17, "huang_rhys_factor": 6.5, "classical_barrier_to_nonradiative_capture_eV": 0.78, "emission_peak_if_radiative_eV": 0.59, "emission_width_at_300_K_eV": 0.18}}, "structure": {"cell": {"a": 13.197, "b": 6.291, "c": 6.198, "beta": 117.02}, "sites": [["Ag", "4c", 0.1179, 0, 0.857], ["Ga", "4c", 0.1218, 0.4778, 0.3822], ["Te", "2a", 0, 0.7118, 0], ["Te", "4c", 0.2499, 0.7345, 0.7341], ["Se", "2b", 0, 0.2663, 0.5]], "relaxed_in": "r²SCAN+rVV10", "starting_structure": "a calculated one from the Open Quantum Materials Database"}, "ground_state": {"method": "r²SCAN+rVV10", "program": "our DFT code", "energy_above_hull_meV_per_atom": 9, "magnetic_order": "none"}, "notes_on_the_results": {"notes": ["Aligned by the mean electrostatic potential, HSE06's valence-band top lies 0.28 eV below r²SCAN+rVV10's, and its conduction-band bottom 0.23 eV above r²SCAN+rVV10's, whose gap is 0.75 eV with the supercell's settings. These values leave out spin–orbit coupling, which narrows the ground state's gap by 0.14 eV. Unless it is said below, a deep level stays put while those edges move, so its depth changes by that edge's shift.", "The level (+2/0) takes more than one electron at once (negative U), and there the charge +1 lies 0.48 eV higher. The level (0/−2) takes more than one electron at once, but there the charge −1 lies 0.02 eV higher, so near that a negative U isn't shown.", "At a charge of +2, its 2 nearest Ga (at first 2.63 Å away) move about 0.7 Å outwards, and its 2 nearest Ag (at first 2.78 Å away) move about 0.55 Å outwards. At a charge of 0, its 2 nearest Ga (at first 2.63 Å away) move about 0.6 Å inwards, and its 2 nearest Ag (at first 2.78 Å away) move about 0.55 Å outwards. At a charge of −2, one Ag atom nearby moves 1.5 Å towards the site, and then has 1 Ag at 2.70 Å, 2 Ga at 2.74 to 2.82 Å and 2 Te at 2.84 to 3.09 Å, while one other Ag atom moves 1.5 Å towards the site.", "These energies put the crystal 9 meV per atom above its competing phases of other formulas, which is within the functional's error, so it is taken as level with them, which narrows the chemical potentials' range or fixes them.", "At a charge of −2 the defect can capture a hole from the valence-band top, which frees 0.70 eV. The atoms then move, by 2.9 amu^½ Å in mass-weighted distance, and give 0.11 eV to phonons, so the emission peaks at 0.59 eV. Of that relaxation, 0.03 eV is the correction for the cell's size, mostly for the ions' polarisation beyond it. The motion and its forces are only those within the cell. By the forces that set off that motion, the phonons' mean energy is 17 meV, and so the Huang–Rhys factor is 6.5. That makes the band 0.10 eV wide at half its height in the cold, and 0.18 eV at 300 K. The two states' parabolas cross 0.78 eV up, which is the classical barrier to capture without light. Any error in HSE06's gap passes into these energies. This capture is at the level (−1/−2), 0.70 eV above the valence-band top and 0.56 eV below the conduction-band bottom. That isn't among the levels above, since the state at a charge of −1 misses being stable by 0.02 eV where it comes nearest. In that state, with one unpaired electron and 47% of the atoms' spin on two Ga and two Te, one Ag atom nearby moves 1.6 Å towards the site, and then has 1 Ag at 2.68 Å, 2 Ga at 2.78 to 2.84 Å and 2 Te at 2.82 to 3.11 Å, while one other Ag atom moves 1.5 Å towards the site. Stiff modes rule the phonons' mean energy, so the Huang–Rhys factor is a lower bound. In our tests in GaN, this method's emission peaks were 0.15 to 0.9 eV too low.", "That near the valence-band top, and at so high a charge, (+2/0) may not lie in the gap at all, given the error of the correction for the cell's size.", "The level (+2/0) lies inside r²SCAN's own valence band, and would leave the gap if it moved with that edge to HSE06's. Only the nearest neighbours are listed, so longer bonds may be left out."]}, "run_times": {"this_property": ["Our DFT code, r²SCAN single point, 2 runs (8 atoms): 12 s (48 k-points) and 27 s (180 k-points) on 4 vCPUs (AMD EPYC).", "Our DFT code, r²SCAN single point with band energies (8 atoms, 120 k-points, bands at 157 k-points): 16 s on 16 vCPUs (AMD EPYC).", "Our DFT code, r²SCAN single point with band energies, 2 runs (8 atoms): 22 s (120 k-points, bands at 5 k-points) and 23 s (75 k-points, bands at 4 k-points) on 4 vCPUs (AMD EPYC).", "Our DFT code, HSE06 single point with band energies (8 atoms, 75 k-points, bands at 1 k-point): 2.2 min on 16 vCPUs (AMD EPYC).", "Our DFT code, HSE06 single point (8 atoms, 75 k-points): 2.1 min on 16 vCPUs (AMD EPYC).", "Our DFT code, r²SCAN DFPT Γ-point phonons, permittivity and Born charges with their ground state (8 atoms, 180 k-points, further k-points of its own for the field's response): 4.6 min on 16 vCPUs (AMD EPYC).", "pydefect, finite-size charge corrections, 20 runs: 2 to 3 s each on 4 vCPUs, summing to 47 s.", "Its runs, timed or not, include those on the perfect crystal, and any on an element, but not those behind its hull of competing phases."]}}